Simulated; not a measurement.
{"material": "amorphous Hf₂Nb₂O₉ on GaN", "family": "amorphous insulators on GaN and silicon carbide", "design": {"channel": "GaN", "host": "Hf", "guest": "Nb", "share": 0.5, "nitrogen": 0}, "what": "one periodic stack of amorphous Hf₂Nb₂O₉ and GaN(0001), with two interfaces", "formula": "Ga120Hf16Nb16H18N120O81", "method": "Quenched from the melt with the learned potential PET-MAD, and partly relaxed in r²SCAN with the channel's inner planes held. The barriers use this stack's line-up, HSE06 edges for the channel, and dielectric-dependent PBE0 edges for the vibrating glass. The channel is two mirrored halves, whose backs are capped with hydrogen and face each other across a gap.", "check_against_measurements": {"summary": "Barriers for holes were compared with 18 photoemission values from three groups, mostly of simple oxides on GaN. A change of insulator within one group's values was 0.63 eV off, against 1.03 eV for predicting no change, but among the metal oxides alone it was hardly better than predicting no change. Barriers for electrons failed the same check (1.6 eV off, no better than no change), and oxynitrides, the interface's own dipole and the other properties are unchecked.", "properties": {"barrier for holes": {"bar": "missed, with an error in a change of 0.63 eV, where 0.5 was allowed and predicting no change gives 1.03", "least_change_taken_as_resolved": "0.65 eV"}}, "failed": {"barrier for electrons": "an error in a change of 1.63 eV, against a bar of 0.50 and 1.60 for predicting no change"}}, "known_limit": "Against 12 measured cases on GaN and SiC, ten of this method's conduction edges were within about 0.8 eV, as often high as low. MgO's was about 3 eV too low, and that of an oxide of Al and Ti 1.5 eV too high. So a change in the barrier for electrons between insulators was no better than predicting none.", "caveats": ["By our own rule, a cell is partly crystallised if its cations' strongest Bragg peak is over half a perfect crystal's. Glassy ones have 0.15 to 0.4 of it, and some lie between.", "The hybrid's gaps of these glasses can miss those of real films by about 2 eV either way. Silica's is 9.9 eV against a measured 8.9 (Afanas'ev and Stesmans, 2000), and MgO's barriers on GaN are 2.3 eV for holes and 0.1 for electrons, against a measured 1.2 and 2.8 (Supardan and colleagues, 2019)."], "against_photoemission": "This very pair wasn't compared. In the check's HfO₂ on GaN, the barrier for holes is 0.31 eV above the median of 2 series of measurements (whose values span 1.3 eV). This design may miss by another amount.", "quench_ps": 13.8, "partly_crystallised": false, "strongest_bragg_peak_of_the_cations": 0.243, "barriers_ev": {"electrons": 1.14, "holes": 1.187}, "r2scan_gap_at_one_k_point_ev": 2.167, "largest_force_left_ev_angstrom": 0.187, "structure_from_learned_potential": {"lattice_angstrom": [[9.567, 5.524, 0.0], [-9.567, 5.524, 0.0], [0.0, 0.0, 46.957]], "sites_fractional": [["Ga", 0.9967, 0.503, 0.5998], ["Ga", 0.1633, 0.8333, 0.5995], ["Ga", 0.9974, 0.0028, 0.5994], ["Ga", 0.1627, 0.3369, 0.595], ["Ga", 0.3327, 0.6687, 0.5961], ["Ga", 0.331, 0.1678, 0.5903], ["Ga", 0.4947, 0.498, 0.5986], ["Ga", 0.6631, 0.8328, 0.6006], ["Ga", 0.4976, 0.9978, 0.5984], ["Ga", 0.6613, 0.3352, 0.5982], ["Ga", 0.8331, 0.6726, 0.5982], ["Ga", 0.8288, 0.1654, 0.595], ["N", 0.165, 0.6679, 0.5841], ["N", 0.332, 1.0, 0.5847], ["N", 0.1653, 0.1694, 0.5831], ["N", 0.3328, 0.5013, 0.5829], ["N", 0.5001, 0.8358, 0.5837], ["N", 0.4976, 0.3352, 0.583], ["N", 0.6612, 0.6658, 0.5853], ["N", 0.8282, 0.9964, 0.5842], ["N", 0.6605, 0.1675, 0.584], ["N", 0.8278, 0.5007, 0.5846], ["N", 0.0016, 0.8405, 0.5839], ["N", 0.9944, 0.3359, 0.5831], ["Ga", 0.1659, 0.6664, 0.5428], ["Ga", 0.333, 0.9975, 0.5421], ["Ga", 0.1645, 0.1663, 0.5413], ["Ga", 0.3342, 0.5007, 0.5419], ["Ga", 0.501, 0.8338, 0.5425], ["Ga", 0.5017, 0.3356, 0.5414], ["Ga", 0.6662, 0.6672, 0.5433], ["Ga", 0.8322, 0.9982, 0.5427], ["Ga", 0.6653, 0.1668, 0.5425], ["Ga", 0.8332, 0.5004, 0.5431], ["Ga", 0.0005, 0.8345, 0.5428], ["Ga", 0.9989, 0.3347, 0.542], ["N", 0.0, 0.5, 0.5286], ["N", 0.1667, 0.8333, 0.5286], ["N", 0.0, 0.0, 0.5286], ["N", 0.1667, 0.3333, 0.5286], ["N", 0.3333, 0.6667, 0.5286], ["N", 0.3333, 0.1667, 0.5286], ["N", 0.5, 0.5, 0.5286], ["N", 0.6667, 0.8333, 0.5286], ["N", 0.5, 0.0, 0.5286], ["N", 0.6667, 0.3333, 0.5286], ["N", 0.8333, 0.6667, 0.5286], ["N", 0.8333, 0.1667, 0.5286], ["Ga", 0.0, 0.5, 0.4869], ["Ga", 0.1667, 0.8333, 0.4869], ["Ga", 0.0, 0.0, 0.4869], ["Ga", 0.1667, 0.3333, 0.4869], ["Ga", 0.3333, 0.6667, 0.4869], ["Ga", 0.3333, 0.1667, 0.4869], ["Ga", 0.5, 0.5, 0.4869], ["Ga", 0.6667, 0.8333, 0.4869], ["Ga", 0.5, 0.0, 0.4869], ["Ga", 0.6667, 0.3333, 0.4869], ["Ga", 0.8333, 0.6667, 0.4869], ["Ga", 0.8333, 0.1667, 0.4869], ["N", 0.1667, 0.6667, 0.4733], ["N", 0.3333, 1.0, 0.4733], ["N", 0.1667, 0.1667, 0.4733], ["N", 0.3333, 0.5, 0.4733], ["N", 0.5, 0.8333, 0.4733], ["N", 0.5, 0.3333, 0.4733], ["N", 0.6667, 0.6667, 0.4733], ["N", 0.8333, 1.0, 0.4733], ["N", 0.6667, 0.1667, 0.4733], ["N", 0.8333, 0.5, 0.4733], ["N", 0.0, 0.8333, 0.4733], ["N", 1.0, 0.3333, 0.4733], ["Ga", 0.1667, 0.6667, 0.4316], ["Ga", 0.3333, 1.0, 0.4316], ["Ga", 0.1667, 0.1667, 0.4316], ["Ga", 0.3333, 0.5, 0.4316], ["Ga", 0.5, 0.8333, 0.4316], ["Ga", 0.5, 0.3333, 0.4316], ["Ga", 0.6667, 0.6667, 0.4316], ["Ga", 0.8333, 1.0, 0.4316], ["Ga", 0.6667, 0.1667, 0.4316], ["Ga", 0.8333, 0.5, 0.4316], ["Ga", 0.0, 0.8333, 0.4316], ["Ga", 1.0, 0.3333, 0.4316], ["N", 0.0, 0.5, 0.418], ["N", 0.1667, 0.8333, 0.418], ["N", 0.0, 0.0, 0.418], ["N", 0.1667, 0.3333, 0.418], ["N", 0.3333, 0.6667, 0.418], ["N", 0.3333, 0.1667, 0.418], ["N", 0.5, 0.5, 0.418], ["N", 0.6667, 0.8333, 0.418], ["N", 0.5, 0.0, 0.418], ["N", 0.6667, 0.3333, 0.418], ["N", 0.8333, 0.6667, 0.418], ["N", 0.8333, 0.1667, 0.418], ["Ga", 0.0, 0.5, 0.3763], ["Ga", 0.1667, 0.8333, 0.3763], ["Ga", 0.0, 0.0, 0.3763], ["Ga", 0.1667, 0.3333, 0.3763], ["Ga", 0.3333, 0.6667, 0.3763], ["Ga", 0.3333, 0.1667, 0.3763], ["Ga", 0.5, 0.5, 0.3763], ["Ga", 0.6667, 0.8333, 0.3763], ["Ga", 0.5, 0.0, 0.3763], ["Ga", 0.6667, 0.3333, 0.3763], ["Ga", 0.8333, 0.6667, 0.3763], ["Ga", 0.8333, 0.1667, 0.3763], ["N", 0.1667, 0.6667, 0.3626], ["N", 0.3333, 1.0, 0.3626], ["N", 0.1667, 0.1667, 0.3626], ["N", 0.3333, 0.5, 0.3626], ["N", 0.5, 0.8333, 0.3626], ["N", 0.5, 0.3333, 0.3626], ["N", 0.6667, 0.6667, 0.3626], ["N", 0.8333, 1.0, 0.3626], ["N", 0.6667, 0.1667, 0.3626], ["N", 0.8333, 0.5, 0.3626], ["N", 0.0, 0.8333, 0.3626], ["N", 1.0, 0.3333, 0.3626], ["H", 0.3333, 1.0, 0.3409], ["H", 0.1667, 0.1667, 0.3409], ["H", 0.3333, 0.5, 0.3409], ["H", 0.5, 0.8333, 0.3409], ["H", 0.6667, 0.6667, 0.3409], ["H", 0.6667, 0.1667, 0.3409], ["H", 0.8333, 0.5, 0.3409], ["H", 0.0, 0.8333, 0.3409], ["H", 1.0, 0.3333, 0.3409], ["Ga", 0.0018, 0.4986, 0.0019], ["Ga", 0.1689, 0.8322, 0.0007], ["Ga", 0.0065, 0.9985, 1.0], ["Ga", 0.1636, 0.3272, 0.9986], ["Ga", 0.3341, 0.6605, 0.9986], ["Ga", 0.3348, 0.1603, 0.0008], ["Ga", 0.4925, 0.4895, 0.9992], ["Ga", 0.6672, 0.8298, 0.0065], ["Ga", 0.4974, 0.9964, 0.0008], ["Ga", 0.668, 0.3332, 0.0002], ["Ga", 0.8365, 0.6644, 0.0006], ["Ga", 0.835, 0.1681, 1.0], ["N", 0.1715, 0.666, 0.0133], ["N", 0.3332, 0.9958, 0.0154], ["N", 0.1699, 0.1664, 0.0136], ["N", 0.3298, 0.4938, 0.0136], ["N", 0.4996, 0.8283, 0.0137], ["N", 0.4998, 0.33, 0.0145], ["N", 0.6632, 0.6593, 0.0125], ["N", 0.8356, 0.9985, 0.0127], ["N", 0.6661, 0.1635, 0.0131], ["N", 0.8348, 0.4987, 0.0143], ["N", 0.0011, 0.8314, 0.0147], ["N", 0.0015, 0.3305, 0.0146], ["Ga", 0.1678, 0.6671, 0.055], ["Ga", 0.3329, 0.9997, 0.0559], ["Ga", 0.1679, 0.1677, 0.055], ["Ga", 0.3324, 0.4987, 0.0548], ["Ga", 0.4979, 0.8324, 0.0558], ["Ga", 0.4998, 0.3327, 0.0553], ["Ga", 0.6659, 0.6635, 0.0556], ["Ga", 0.8356, 0.0017, 0.0556], ["Ga", 0.6666, 0.1666, 0.0549], ["Ga", 0.8335, 0.4996, 0.0555], ["Ga", 0.0008, 0.8335, 0.0555], ["Ga", 0.0012, 0.3332, 0.0555], ["N", 0.0, 0.5, 0.0689], ["N", 0.1667, 0.8333, 0.0689], ["N", 0.0, 0.0, 0.0689], ["N", 0.1667, 0.3333, 0.0689], ["N", 0.3333, 0.6667, 0.0689], ["N", 0.3333, 0.1667, 0.0689], ["N", 0.5, 0.5, 0.0689], ["N", 0.6667, 0.8333, 0.0689], ["N", 0.5, 0.0, 0.0689], ["N", 0.6667, 0.3333, 0.0689], ["N", 0.8333, 0.6667, 0.0689], ["N", 0.8333, 0.1667, 0.0689], ["Ga", 0.0, 0.5, 0.1106], ["Ga", 0.1667, 0.8333, 0.1106], ["Ga", 0.0, 0.0, 0.1106], ["Ga", 0.1667, 0.3333, 0.1106], ["Ga", 0.3333, 0.6667, 0.1106], ["Ga", 0.3333, 0.1667, 0.1106], ["Ga", 0.5, 0.5, 0.1106], ["Ga", 0.6667, 0.8333, 0.1106], ["Ga", 0.5, 0.0, 0.1106], ["Ga", 0.6667, 0.3333, 0.1106], ["Ga", 0.8333, 0.6667, 0.1106], ["Ga", 0.8333, 0.1667, 0.1106], ["N", 0.1667, 0.6667, 0.1243], ["N", 0.3333, 1.0, 0.1243], ["N", 0.1667, 0.1667, 0.1243], ["N", 0.3333, 0.5, 0.1243], ["N", 0.5, 0.8333, 0.1243], ["N", 0.5, 0.3333, 0.1243], ["N", 0.6667, 0.6667, 0.1243], ["N", 0.8333, 1.0, 0.1243], ["N", 0.6667, 0.1667, 0.1243], ["N", 0.8333, 0.5, 0.1243], ["N", 0.0, 0.8333, 0.1243], ["N", 1.0, 0.3333, 0.1243], ["Ga", 0.1667, 0.6667, 0.1659], ["Ga", 0.3333, 1.0, 0.1659], ["Ga", 0.1667, 0.1667, 0.1659], ["Ga", 0.3333, 0.5, 0.1659], ["Ga", 0.5, 0.8333, 0.1659], ["Ga", 0.5, 0.3333, 0.1659], ["Ga", 0.6667, 0.6667, 0.1659], ["Ga", 0.8333, 1.0, 0.1659], ["Ga", 0.6667, 0.1667, 0.1659], ["Ga", 0.8333, 0.5, 0.1659], ["Ga", 0.0, 0.8333, 0.1659], ["Ga", 1.0, 0.3333, 0.1659], ["N", 0.0, 0.5, 0.1796], ["N", 0.1667, 0.8333, 0.1796], ["N", 0.0, 0.0, 0.1796], ["N", 0.1667, 0.3333, 0.1796], ["N", 0.3333, 0.6667, 0.1796], ["N", 0.3333, 0.1667, 0.1796], ["N", 0.5, 0.5, 0.1796], ["N", 0.6667, 0.8333, 0.1796], ["N", 0.5, 0.0, 0.1796], ["N", 0.6667, 0.3333, 0.1796], ["N", 0.8333, 0.6667, 0.1796], ["N", 0.8333, 0.1667, 0.1796], ["Ga", 0.0, 0.5, 0.2212], ["Ga", 0.1667, 0.8333, 0.2212], ["Ga", 0.0, 0.0, 0.2212], ["Ga", 0.1667, 0.3333, 0.2212], ["Ga", 0.3333, 0.6667, 0.2212], ["Ga", 0.3333, 0.1667, 0.2212], ["Ga", 0.5, 0.5, 0.2212], ["Ga", 0.6667, 0.8333, 0.2212], ["Ga", 0.5, 0.0, 0.2212], ["Ga", 0.6667, 0.3333, 0.2212], ["Ga", 0.8333, 0.6667, 0.2212], ["Ga", 0.8333, 0.1667, 0.2212], ["N", 0.1667, 0.6667, 0.2349], ["N", 0.3333, 1.0, 0.2349], ["N", 0.1667, 0.1667, 0.2349], ["N", 0.3333, 0.5, 0.2349], ["N", 0.5, 0.8333, 0.2349], ["N", 0.5, 0.3333, 0.2349], ["N", 0.6667, 0.6667, 0.2349], ["N", 0.8333, 1.0, 0.2349], ["N", 0.6667, 0.1667, 0.2349], ["N", 0.8333, 0.5, 0.2349], ["N", 0.0, 0.8333, 0.2349], ["N", 1.0, 0.3333, 0.2349], ["H", 0.3333, 1.0, 0.2566], ["H", 0.1667, 0.1667, 0.2566], ["H", 0.3333, 0.5, 0.2566], ["H", 0.5, 0.8333, 0.2566], ["H", 0.6667, 0.6667, 0.2566], ["H", 0.6667, 0.1667, 0.2566], ["H", 0.8333, 0.5, 0.2566], ["H", 0.0, 0.8333, 0.2566], ["H", 1.0, 0.3333, 0.2566], ["O", 0.3607, 0.1426, 0.9624], ["O", 0.9666, 0.2779, 0.8467], ["Nb", 0.2023, 0.3656, 0.8171], ["Hf", 0.5592, 0.4049, 0.6727], ["O", 0.014, 0.0721, 0.6349], ["O", 0.9258, 0.0724, 0.691], ["Nb", 0.3479, 0.7086, 0.8209], ["O", 0.0992, 0.0972, 0.7371], ["Nb", 0.5279, 0.4863, 0.8065], ["Hf", 0.3167, 0.498, 0.6587], ["Hf", 0.4066, 0.3752, 0.8781], ["O", 0.1243, 0.9454, 0.8127], ["Nb", 0.7279, 0.5323, 0.7526], ["O", 0.6322, 0.4898, 0.7196], ["O", 0.3903, 0.5583, 0.8121], ["O", 0.6595, 0.3558, 0.9623], ["O", 0.8604, 0.6968, 0.9625], ["O", 0.1488, 0.5119, 0.8157], ["O", 0.4521, 0.4461, 0.9606], ["O", 0.5778, 0.3723, 0.8983], ["O", 0.0242, 0.6905, 0.9122], ["Nb", 0.0011, 0.8136, 0.9374], ["O", 0.86, 0.1972, 0.9616], ["O", 0.0262, 0.5842, 0.6968], ["Hf", 0.6627, 0.1703, 0.6583], ["Hf", 0.0886, 0.0757, 0.7847], ["Hf", 0.9222, 0.2887, 0.762], ["O", 0.3233, 0.7282, 0.8579], ["O", 0.0552, 0.075, 0.8774], ["O", 0.8552, 0.3322, 0.7963], ["O", 0.1374, 0.6871, 0.7547], ["O", 0.4608, 0.454, 0.6374], ["O", 0.4362, 0.5409, 0.9029], ["Nb", 0.8387, 0.4208, 0.6995], ["Nb", 0.3166, 0.4872, 0.9344], ["Hf", 0.2405, 0.26, 0.7123], ["O", 0.3534, 0.4165, 0.7362], ["O", 0.3634, 0.6692, 0.6349], ["O", 0.5052, 0.1341, 0.9165], ["Nb", 0.4948, 0.6106, 0.7276], ["O", 0.6178, 0.0136, 0.6866], ["Hf", 0.5036, 0.8258, 0.664], ["O", 0.1465, 0.3166, 0.9581], ["O", 0.0065, 0.4866, 0.9631], ["O", 0.8574, 0.7091, 0.6356], ["O", 0.5297, 0.4304, 0.8423], ["O", 0.7867, 0.5287, 0.677], ["O", 0.474, 0.5282, 0.6873], ["O", 0.6783, 0.6719, 0.8162], ["O", 0.636, 0.2785, 0.6909], ["O", 0.8206, 0.1771, 0.6343], ["O", 0.8137, 0.8567, 0.7296], ["Nb", 0.1571, 0.7219, 0.8833], ["O", 0.3755, 0.6625, 0.7434], ["O", 0.6451, 0.8322, 0.6397], ["O", 0.2559, 0.3801, 0.8551], ["O", 0.1548, 0.3639, 0.6333], ["O", 0.6019, 0.6208, 0.7611], ["O", 0.9011, 0.7023, 0.7544], ["O", 0.4595, 0.9534, 0.9633], ["Hf", 0.9914, 0.2038, 0.658], ["O", 0.9662, 0.1882, 0.9098], ["O", 0.1163, 0.1544, 0.8255], ["O", 0.1656, 0.3405, 0.685], ["O", 0.3352, 0.1667, 0.8615], ["Nb", 0.8942, 0.1278, 0.8703], ["Hf", 0.7281, 0.8636, 0.8122], ["O", 0.8084, 0.9633, 0.8478], ["O", 0.991, 0.5309, 0.6375], ["O", 0.1622, 0.8324, 0.6379], ["Nb", 0.3506, 0.9703, 0.9349], ["O", 0.6334, 0.4221, 0.785], ["O", 0.8657, 0.285, 0.6818], ["O", 0.315, 0.6472, 0.687], ["O", 0.377, 0.2492, 0.6881], ["O", 0.1722, 0.8444, 0.9616], ["Hf", 0.1864, 0.5986, 0.7222], ["O", 0.0459, 0.5553, 0.8661], ["O", 0.5362, 0.8388, 0.812], ["O", 0.2661, 0.8042, 0.8035], ["O", 0.8183, 0.4166, 0.7409], ["O", 0.1548, 0.4702, 0.9172], ["O", 0.1922, 0.9914, 0.9191], ["O", 0.5848, 0.7854, 0.7037], ["O", 0.0655, 0.2578, 0.7839], ["Hf", 0.4977, 0.3077, 0.9397], ["O", 0.8344, 0.3581, 0.9137], ["O", 0.7573, 0.3621, 0.8558], ["O", 0.6139, 0.3058, 0.6371], ["O", 0.1426, 0.8586, 0.8636], ["O", 0.0389, 0.0078, 0.962], ["Hf", 0.9369, 0.4492, 0.83], ["O", 0.0696, 0.4087, 0.7344], ["Nb", 0.9754, 0.3477, 0.9379], ["Nb", 0.686, 0.2729, 0.8896], ["Hf", 0.0941, 0.1102, 0.9242], ["O", 0.1242, 0.9259, 0.7619], ["O", 0.8895, 0.9557, 0.7862], ["Hf", 0.7535, 0.9885, 0.7124], ["O", 0.0288, 0.8328, 0.6962], ["O", 0.3354, 0.3275, 0.7971], ["O", 0.9663, 0.6266, 0.8089], ["O", 0.7851, 0.1107, 0.7454], ["O", 0.3126, 0.8204, 0.911], ["O", 0.7233, 0.121, 0.881], ["O", 0.2959, 0.2819, 0.9162], ["Hf", 0.9953, 0.691, 0.6581], ["Nb", 0.0977, 0.766, 0.7853], ["O", 0.9262, 0.8982, 0.9165], ["Nb", 0.9897, 0.8855, 0.7292], ["Nb", 0.1612, 0.0362, 0.851], ["O", 0.3532, 0.6286, 0.9605], ["O", 0.5065, 0.9913, 0.6385]]}, "structure_after_r2scan": {"lattice_angstrom": [[9.567, 5.524, 0.0], [-9.567, 5.524, 0.0], [0.0, 0.0, 46.957]], "sites_fractional": [["Ga", 0.9981, 0.5029, 0.5992], ["Ga", 0.1639, 0.8323, 0.5989], ["Ga", 0.9986, 0.0012, 0.599], ["Ga", 0.1635, 0.3366, 0.5948], ["Ga", 0.3341, 0.6687, 0.5959], ["Ga", 0.3322, 0.1674, 0.591], ["Ga", 0.4973, 0.4989, 0.5992], ["Ga", 0.6643, 0.8321, 0.6], ["Ga", 0.4998, 0.9986, 0.5988], ["Ga", 0.6648, 0.3359, 0.5985], ["Ga", 0.8326, 0.6699, 0.5981], ["Ga", 0.8315, 0.1656, 0.5952], ["N", 0.1667, 0.6676, 0.5838], ["N", 0.3338, 0.0001, 0.5847], ["N", 0.166, 0.1688, 0.5833], ["N", 0.3343, 0.5007, 0.5832], ["N", 0.5014, 0.8364, 0.5837], ["N", 0.4993, 0.3351, 0.5838], ["N", 0.6622, 0.6655, 0.585], ["N", 0.8302, 0.9968, 0.5841], ["N", 0.6631, 0.1677, 0.5843], ["N", 0.8294, 0.5002, 0.5841], ["N", 0.0007, 0.8381, 0.5839], ["N", 0.9961, 0.3356, 0.583], ["Ga", 0.1662, 0.6663, 0.5426], ["Ga", 0.3334, 0.9977, 0.5422], ["Ga", 0.1647, 0.1663, 0.5415], ["Ga", 0.3345, 0.5007, 0.5421], ["Ga", 0.5012, 0.834, 0.5425], ["Ga", 0.502, 0.3358, 0.5418], ["Ga", 0.6663, 0.667, 0.5433], ["Ga", 0.8324, 0.9984, 0.5427], ["Ga", 0.6657, 0.1669, 0.5426], ["Ga", 0.8333, 0.5003, 0.5429], ["Ga", 1.0, 0.834, 0.5428], ["Ga", 0.999, 0.3346, 0.542], ["N", 0.0, 0.5, 0.5286], ["N", 0.1667, 0.8333, 0.5286], ["N", 0.0, 0.0, 0.5286], ["N", 0.1667, 0.3333, 0.5286], ["N", 0.3333, 0.6667, 0.5286], ["N", 0.3333, 0.1667, 0.5286], ["N", 0.5, 0.5, 0.5286], ["N", 0.6667, 0.8333, 0.5286], ["N", 0.5, 0.0, 0.5286], ["N", 0.6667, 0.3333, 0.5286], ["N", 0.8333, 0.6667, 0.5286], ["N", 0.8333, 0.1667, 0.5286], ["Ga", 0.0, 0.5, 0.4869], ["Ga", 0.1667, 0.8333, 0.4869], ["Ga", 0.0, 0.0, 0.4869], ["Ga", 0.1667, 0.3333, 0.4869], ["Ga", 0.3333, 0.6667, 0.4869], ["Ga", 0.3333, 0.1667, 0.4869], ["Ga", 0.5, 0.5, 0.4869], ["Ga", 0.6667, 0.8333, 0.4869], ["Ga", 0.5, 0.0, 0.4869], ["Ga", 0.6667, 0.3333, 0.4869], ["Ga", 0.8333, 0.6667, 0.4869], ["Ga", 0.8333, 0.1667, 0.4869], ["N", 0.1667, 0.6667, 0.4733], ["N", 0.3333, 1.0, 0.4733], ["N", 0.1667, 0.1667, 0.4733], ["N", 0.3333, 0.5, 0.4733], ["N", 0.5, 0.8333, 0.4733], ["N", 0.5, 0.3333, 0.4733], ["N", 0.6667, 0.6667, 0.4733], ["N", 0.8333, 1.0, 0.4733], ["N", 0.6667, 0.1667, 0.4733], ["N", 0.8333, 0.5, 0.4733], ["N", 0.0, 0.8333, 0.4733], ["N", 1.0, 0.3333, 0.4733], ["Ga", 0.1667, 0.6667, 0.4316], ["Ga", 0.3333, 1.0, 0.4316], ["Ga", 0.1667, 0.1667, 0.4316], ["Ga", 0.3333, 0.5, 0.4316], ["Ga", 0.5, 0.8333, 0.4316], ["Ga", 0.5, 0.3333, 0.4316], ["Ga", 0.6667, 0.6667, 0.4316], ["Ga", 0.8333, 1.0, 0.4316], ["Ga", 0.6667, 0.1667, 0.4316], ["Ga", 0.8333, 0.5, 0.4316], ["Ga", 0.0, 0.8333, 0.4316], ["Ga", 1.0, 0.3333, 0.4316], ["N", 0.0, 0.5, 0.418], ["N", 0.1667, 0.8333, 0.418], ["N", 0.0, 0.0, 0.418], ["N", 0.1667, 0.3333, 0.418], ["N", 0.3333, 0.6667, 0.418], ["N", 0.3333, 0.1667, 0.418], ["N", 0.5, 0.5, 0.418], ["N", 0.6667, 0.8333, 0.418], ["N", 0.5, 0.0, 0.418], ["N", 0.6667, 0.3333, 0.418], ["N", 0.8333, 0.6667, 0.418], ["N", 0.8333, 0.1667, 0.418], ["Ga", 0.0, 0.5, 0.3763], ["Ga", 0.1667, 0.8333, 0.3763], ["Ga", 0.0, 0.0, 0.3763], ["Ga", 0.1667, 0.3333, 0.3763], ["Ga", 0.3333, 0.6667, 0.3763], ["Ga", 0.3333, 0.1667, 0.3763], ["Ga", 0.5, 0.5, 0.3763], ["Ga", 0.6667, 0.8333, 0.3763], ["Ga", 0.5, 0.0, 0.3763], ["Ga", 0.6667, 0.3333, 0.3763], ["Ga", 0.8333, 0.6667, 0.3763], ["Ga", 0.8333, 0.1667, 0.3763], ["N", 0.1667, 0.6667, 0.3626], ["N", 0.3333, 1.0, 0.3626], ["N", 0.1667, 0.1667, 0.3626], ["N", 0.3333, 0.5, 0.3626], ["N", 0.5, 0.8333, 0.3626], ["N", 0.5, 0.3333, 0.3626], ["N", 0.6667, 0.6667, 0.3626], ["N", 0.8333, 1.0, 0.3626], ["N", 0.6667, 0.1667, 0.3626], ["N", 0.8333, 0.5, 0.3626], ["N", 0.0, 0.8333, 0.3626], ["N", 1.0, 0.3333, 0.3626], ["H", 0.3333, 1.0, 0.3409], ["H", 0.1667, 0.1667, 0.3409], ["H", 0.3333, 0.5, 0.3409], ["H", 0.5, 0.8333, 0.3409], ["H", 0.6667, 0.6667, 0.3409], ["H", 0.6667, 0.1667, 0.3409], ["H", 0.8333, 0.5, 0.3409], ["H", 0.0, 0.8333, 0.3409], ["H", 1.0, 0.3333, 0.3409], ["Ga", 0.0031, 0.5009, 0.0017], ["Ga", 0.1695, 0.8344, 0.9998], ["Ga", 0.0077, 0.0007, 0.9997], ["Ga", 0.1645, 0.3289, 0.9983], ["Ga", 0.3348, 0.6625, 0.9984], ["Ga", 0.336, 0.1626, 0.0004], ["Ga", 0.4932, 0.4916, 0.9991], ["Ga", 0.668, 0.8317, 0.006], ["Ga", 0.4981, 0.9982, 0.0005], ["Ga", 0.6689, 0.3356, 0.9998], ["Ga", 0.8377, 0.6671, 0.9995], ["Ga", 0.836, 0.1706, 0.9996], ["N", 0.1725, 0.6687, 0.0131], ["N", 0.3337, 0.9976, 0.015], ["N", 0.171, 0.1683, 0.0135], ["N", 0.3304, 0.4956, 0.0134], ["N", 0.5003, 0.8303, 0.0136], ["N", 0.5007, 0.3321, 0.0143], ["N", 0.6647, 0.6615, 0.0122], ["N", 0.8367, 0.0007, 0.0124], ["N", 0.667, 0.1657, 0.0129], ["N", 0.8361, 0.5016, 0.0139], ["N", 0.0021, 0.8333, 0.0143], ["N", 0.0028, 0.3328, 0.0144], ["Ga", 0.1679, 0.6676, 0.0549], ["Ga", 0.3328, 0.9998, 0.0556], ["Ga", 0.1681, 0.168, 0.0549], ["Ga", 0.3322, 0.4988, 0.0547], ["Ga", 0.498, 0.8327, 0.0557], ["Ga", 0.4998, 0.3328, 0.0552], ["Ga", 0.6662, 0.6637, 0.0553], ["Ga", 0.8358, 0.002, 0.0554], ["Ga", 0.6666, 0.167, 0.0548], ["Ga", 0.8335, 0.5001, 0.0552], ["Ga", 0.0009, 0.8335, 0.0552], ["Ga", 0.0013, 0.3336, 0.0553], ["N", 0.0, 0.5, 0.0689], ["N", 0.1667, 0.8333, 0.0689], ["N", 0.0, 0.0, 0.0689], ["N", 0.1667, 0.3333, 0.0689], ["N", 0.3333, 0.6667, 0.0689], ["N", 0.3333, 0.1667, 0.0689], ["N", 0.5, 0.5, 0.0689], ["N", 0.6667, 0.8333, 0.0689], ["N", 0.5, 0.0, 0.0689], ["N", 0.6667, 0.3333, 0.0689], ["N", 0.8333, 0.6667, 0.0689], ["N", 0.8333, 0.1667, 0.0689], ["Ga", 0.0, 0.5, 0.1106], ["Ga", 0.1667, 0.8333, 0.1106], ["Ga", 0.0, 0.0, 0.1106], ["Ga", 0.1667, 0.3333, 0.1106], ["Ga", 0.3333, 0.6667, 0.1106], ["Ga", 0.3333, 0.1667, 0.1106], ["Ga", 0.5, 0.5, 0.1106], ["Ga", 0.6667, 0.8333, 0.1106], ["Ga", 0.5, 0.0, 0.1106], ["Ga", 0.6667, 0.3333, 0.1106], ["Ga", 0.8333, 0.6667, 0.1106], ["Ga", 0.8333, 0.1667, 0.1106], ["N", 0.1667, 0.6667, 0.1243], ["N", 0.3333, 1.0, 0.1243], ["N", 0.1667, 0.1667, 0.1243], ["N", 0.3333, 0.5, 0.1243], ["N", 0.5, 0.8333, 0.1243], ["N", 0.5, 0.3333, 0.1243], ["N", 0.6667, 0.6667, 0.1243], ["N", 0.8333, 1.0, 0.1243], ["N", 0.6667, 0.1667, 0.1243], ["N", 0.8333, 0.5, 0.1243], ["N", 0.0, 0.8333, 0.1243], ["N", 1.0, 0.3333, 0.1243], ["Ga", 0.1667, 0.6667, 0.1659], ["Ga", 0.3333, 1.0, 0.1659], ["Ga", 0.1667, 0.1667, 0.1659], ["Ga", 0.3333, 0.5, 0.1659], ["Ga", 0.5, 0.8333, 0.1659], ["Ga", 0.5, 0.3333, 0.1659], ["Ga", 0.6667, 0.6667, 0.1659], ["Ga", 0.8333, 1.0, 0.1659], ["Ga", 0.6667, 0.1667, 0.1659], ["Ga", 0.8333, 0.5, 0.1659], ["Ga", 0.0, 0.8333, 0.1659], ["Ga", 1.0, 0.3333, 0.1659], ["N", 0.0, 0.5, 0.1796], ["N", 0.1667, 0.8333, 0.1796], ["N", 0.0, 0.0, 0.1796], ["N", 0.1667, 0.3333, 0.1796], ["N", 0.3333, 0.6667, 0.1796], ["N", 0.3333, 0.1667, 0.1796], ["N", 0.5, 0.5, 0.1796], ["N", 0.6667, 0.8333, 0.1796], ["N", 0.5, 0.0, 0.1796], ["N", 0.6667, 0.3333, 0.1796], ["N", 0.8333, 0.6667, 0.1796], ["N", 0.8333, 0.1667, 0.1796], ["Ga", 0.0, 0.5, 0.2212], ["Ga", 0.1667, 0.8333, 0.2212], ["Ga", 0.0, 0.0, 0.2212], ["Ga", 0.1667, 0.3333, 0.2212], ["Ga", 0.3333, 0.6667, 0.2212], ["Ga", 0.3333, 0.1667, 0.2212], ["Ga", 0.5, 0.5, 0.2212], ["Ga", 0.6667, 0.8333, 0.2212], ["Ga", 0.5, 0.0, 0.2212], ["Ga", 0.6667, 0.3333, 0.2212], ["Ga", 0.8333, 0.6667, 0.2212], ["Ga", 0.8333, 0.1667, 0.2212], ["N", 0.1667, 0.6667, 0.2349], ["N", 0.3333, 1.0, 0.2349], ["N", 0.1667, 0.1667, 0.2349], ["N", 0.3333, 0.5, 0.2349], ["N", 0.5, 0.8333, 0.2349], ["N", 0.5, 0.3333, 0.2349], ["N", 0.6667, 0.6667, 0.2349], ["N", 0.8333, 1.0, 0.2349], ["N", 0.6667, 0.1667, 0.2349], ["N", 0.8333, 0.5, 0.2349], ["N", 0.0, 0.8333, 0.2349], ["N", 1.0, 0.3333, 0.2349], ["H", 0.3333, 1.0, 0.2566], ["H", 0.1667, 0.1667, 0.2566], ["H", 0.3333, 0.5, 0.2566], ["H", 0.5, 0.8333, 0.2566], ["H", 0.6667, 0.6667, 0.2566], ["H", 0.6667, 0.1667, 0.2566], ["H", 0.8333, 0.5, 0.2566], ["H", 0.0, 0.8333, 0.2566], ["H", 1.0, 0.3333, 0.2566], ["O", 0.3605, 0.1496, 0.9618], ["O", 0.9702, 0.2866, 0.8475], ["Nb", 0.2235, 0.3869, 0.8144], ["Hf", 0.5844, 0.4142, 0.6744], ["O", 0.0162, 0.0592, 0.6357], ["O", 0.9349, 0.049, 0.6934], ["Nb", 0.353, 0.7308, 0.8182], ["O", 0.1363, 0.1356, 0.7341], ["Nb", 0.5507, 0.5177, 0.8071], ["Hf", 0.3171, 0.4955, 0.6584], ["Hf", 0.4135, 0.3909, 0.877], ["O", 0.1226, 0.9535, 0.8079], ["Nb", 0.7278, 0.5205, 0.7537], ["O", 0.6313, 0.5005, 0.7193], ["O", 0.4052, 0.5846, 0.8106], ["O", 0.6609, 0.3595, 0.962], ["O", 0.8616, 0.7031, 0.9614], ["O", 0.1598, 0.5252, 0.8144], ["O", 0.4559, 0.4532, 0.9603], ["O", 0.5815, 0.3814, 0.8981], ["O", 0.0283, 0.7083, 0.9096], ["Nb", 0.0023, 0.8227, 0.9363], ["O", 0.8618, 0.2037, 0.9614], ["O", 0.0464, 0.5936, 0.6943], ["Hf", 0.6768, 0.1738, 0.6589], ["Hf", 0.0858, 0.086, 0.7809], ["Hf", 0.9253, 0.292, 0.7617], ["O", 0.3279, 0.7537, 0.8552], ["O", 0.0687, 0.0949, 0.8755], ["O", 0.8654, 0.3382, 0.7965], ["O", 0.1499, 0.7182, 0.7508], ["O", 0.4702, 0.4647, 0.6385], ["O", 0.4395, 0.5528, 0.903], ["Nb", 0.8701, 0.42, 0.7013], ["Nb", 0.3214, 0.4939, 0.9344], ["Hf", 0.2907, 0.2889, 0.7105], ["O", 0.3575, 0.4254, 0.7406], ["O", 0.3642, 0.6676, 0.6345], ["O", 0.5047, 0.1412, 0.9161], ["Nb", 0.5018, 0.6081, 0.7295], ["O", 0.629, 0.0116, 0.6861], ["Hf", 0.5065, 0.825, 0.6634], ["O", 0.1499, 0.3191, 0.9579], ["O", 0.0123, 0.4945, 0.9629], ["O", 0.8428, 0.6844, 0.6361], ["O", 0.548, 0.4687, 0.8442], ["O", 0.8077, 0.5307, 0.6812], ["O", 0.4494, 0.4977, 0.6903], ["O", 0.6979, 0.7049, 0.8155], ["O", 0.6652, 0.2872, 0.6915], ["O", 0.8306, 0.1728, 0.6346], ["O", 0.8235, 0.8556, 0.7309], ["Nb", 0.1652, 0.7422, 0.8809], ["O", 0.3851, 0.6707, 0.7436], ["O", 0.6467, 0.8293, 0.6391], ["O", 0.2648, 0.3945, 0.8531], ["O", 0.1537, 0.3553, 0.6336], ["O", 0.6067, 0.6197, 0.763], ["O", 0.8923, 0.6743, 0.76], ["O", 0.4628, 0.9618, 0.9628], ["Hf", 0.0003, 0.1937, 0.6587], ["O", 0.9698, 0.1942, 0.9104], ["O", 0.1351, 0.1721, 0.8214], ["O", 0.1731, 0.3252, 0.6845], ["O", 0.3435, 0.1834, 0.8593], ["Nb", 0.8974, 0.1394, 0.8713], ["Hf", 0.7323, 0.891, 0.8126], ["O", 0.8145, 0.9762, 0.8491], ["O", 0.9937, 0.5261, 0.637], ["O", 0.1591, 0.8306, 0.6369], ["Nb", 0.3534, 0.9788, 0.9345], ["O", 0.6446, 0.432, 0.7886], ["O", 0.8824, 0.275, 0.6824], ["O", 0.3221, 0.6497, 0.6865], ["O", 0.4111, 0.2448, 0.6875], ["O", 0.1725, 0.8497, 0.9608], ["Hf", 0.1988, 0.6161, 0.7226], ["O", 0.0582, 0.5706, 0.8655], ["O", 0.5425, 0.8659, 0.8103], ["O", 0.264, 0.8125, 0.7994], ["O", 0.8079, 0.4016, 0.7408], ["O", 0.1573, 0.4715, 0.9171], ["O", 0.196, 0.0015, 0.9187], ["O", 0.5897, 0.7766, 0.7026], ["O", 0.0868, 0.2821, 0.7805], ["Hf", 0.5003, 0.3143, 0.9391], ["O", 0.8428, 0.3692, 0.9134], ["O", 0.7681, 0.3775, 0.8557], ["O", 0.6301, 0.3118, 0.6379], ["O", 0.1495, 0.8773, 0.8603], ["O", 0.0423, 0.0139, 0.9617], ["Hf", 0.9501, 0.4618, 0.8295], ["O", 0.0497, 0.4241, 0.7313], ["Nb", 0.9786, 0.3544, 0.9378], ["Nb", 0.6934, 0.2876, 0.8889], ["Hf", 0.1024, 0.122, 0.9245], ["O", 0.0842, 0.923, 0.7563], ["O", 0.887, 0.9941, 0.7858], ["Hf", 0.7508, 0.9779, 0.7134], ["O", 0.0375, 0.8421, 0.6925], ["O", 0.3639, 0.3581, 0.7968], ["O", 0.982, 0.6372, 0.809], ["O", 0.7916, 0.114, 0.7438], ["O", 0.3147, 0.831, 0.9098], ["O", 0.7251, 0.1337, 0.8807], ["O", 0.3026, 0.2938, 0.9156], ["Hf", 0.9958, 0.6861, 0.6577], ["Nb", 0.0874, 0.7782, 0.7826], ["O", 0.9325, 0.9124, 0.9154], ["Nb", 0.0049, 0.9373, 0.7191], ["Nb", 0.1694, 0.0557, 0.8483], ["O", 0.3547, 0.6353, 0.9603], ["O", 0.5145, 0.9953, 0.6386]]}, "definitions": "The barrier for holes is the channel's valence edge less the insulator's, and that for electrons is the insulator's conduction edge less the channel's. By our own rule, the glass's valence edge passes over one filled level for every 20 anions, which in oxides usually puts it 0.2 to 0.7 eV under the highest, and with nitrogen can put it further. Its conduction edge passes over up to as many empty levels that are spread over fewer than ten atoms.", "run_times": ["r²SCAN and HSE06 on the channel's crystal (4 atoms): 11 s on 16 vCPUs (Intel Xeon).", "melt, quench and vibrations of the glass with PET-MAD, 6 runs (104 atoms): 812 to 905 s each on 4 vCPUs (Intel Xeon).", "r²SCAN relaxation of the glass in the DFT code, 6 runs (104 atoms): 256 to 833 s each on 16 vCPUs (AMD EPYC, Intel Xeon).", "levels of the glass in the DFT code, once with HSE06 and twice with dielectric-dependent PBE0, 6 runs (104 atoms): 394 to 778 s each on 16 vCPUs (AMD EPYC, Intel Xeon).", "melt and quench of the insulator on the channel with PET-MAD, 10 runs (281 atoms): 867 to 1,239 s each on 16 vCPUs (AMD EPYC, Intel Xeon).", "r²SCAN relaxation of the stack in the DFT code, 10 runs (371 atoms): 460 to 1,117 s each on 16 vCPUs (AMD EPYC, Intel Xeon)."]}